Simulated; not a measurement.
{"formula": "C22H22I8N4S4", "space_group": "P-1", "property": "relaxed structure and formation energy", "method": {"name": "r²SCAN+rVV10", "program": "dft", "known_error": "On molecular and organic crystals with hydrogen in our tests, none with a Hubbard U, it put 14 formation energies 0.1 eV per atom below their measured enthalpies, and made volumes 5% too small, on average. Its competing phases and elements may have used any of our builds. Put on one zero, their energies agreed within 0.13 meV per atom in nine of ten, but about one magnetic run in fifty ended in another state."}, "notes": ["The values with spin–orbit coupling rest on a further run, with no atom moved. All the others leave it out.", "The hull is built from a list of measured and predicted phases of these elements, in the same method. Most of those were relaxed by a learned potential and then loosely by DFT, which in a few left the potential's cell as it was.", "The formation energy leaves out zero-point energy, which matters with so much hydrogen, and in our tests those of compounds rich in N–H bonds lay 0.06 to 0.19 eV per atom below their measured enthalpies.", "An organic compound can lie far above the hull and still keep, since its bonds change only over high barriers.", "The groups are judged by their atoms' distances, and leave out bonds to metals.", "A label such as C1 counts that element's sites, in the structure's order.", "The formation energy is relative to graphite, H₂ molecules, N₂ molecules, orthorhombic S₈ and solid I₂.", "Our list of phases has no other structure of this formula, so none was compared.", "The gap in r²SCAN+rVV10 is typically 20 to 30% too narrow, by our tests.", "With spin–orbit coupling a gap in r²SCAN+rVV10 is usually too narrow, so it needn't be nearer the real one than the gap without."], "caution": "Some of these results are doubtful; see the notes after them.", "values": {"formation_energy_eV_per_atom": -0.024, "energy_above_hull_meV_per_atom": 211, "cohesive_energy_eV_per_atom": 4.43, "band_gap_eV": 1.65, "gap_is_direct": false, "least_direct_gap_eV": 1.71, "density_g_per_cm3": 2.7, "volume_Å3_per_atom": 15.23, "magnetic_order": "none", "formation_energy_with_spin_orbit_eV_per_atom": -0.023, "band_gap_with_spin_orbit_eV": 1.44, "least_direct_gap_with_spin_orbit_eV": 1.5, "covalent_groups_of_non_metals_per_formula_unit": {"C11H11N2S2": 2, "I3": 2, "I2": 1}, "dimensions_of_bonding": 1, "is_polar": false, "nearest_neighbours_Å": {"C–H": 1.08, "H–N": 1.1, "C–N": 1.33, "C–S": 1.75, "I–I": 2.8}, "neighbours": {"C1 and C5": "1 H at 1.08 Å, 1 N at 1.34 Å and 1 C at 1.38 Å (N–C–C 120 to 123°)", "C2, C3, C6, C7, C8 and C10": "1 H at 1.08 to 1.09 Å and 2 C at 1.38 to 1.40 Å (C–C–C 118 to 120°)", "C4 and C9": "1 N at 1.33 to 1.35 Å, 1 C at 1.39 to 1.40 Å (N–C–C 120 to 122°) and 1 S at 1.75 Å", "C11": "2 H at 1.09 Å (108° apart) and 2 S at 1.79 and 1.84 Å (S–C–S 117°)", "H1, H2, H4, H5, H6, H7, H8, H9, H10 and H11": "1 C at 1.08 to 1.09 Å", "H3": "1 N at 1.10 Å, facing 1 N at 1.56 Å (N–H···N 169°)", "N1": "2 C at 1.33 and 1.34 Å (118° apart)", "N2": "1 H at 1.10 Å and 2 C at 1.34 and 1.35 Å (C–N–C 122°)", "S1 and S2": "2 C at 1.75 to 1.84 Å (103 to 104° apart)", "I1 and I2": "2 I at 2.93 to 2.95 Å (180° apart)", "I3": "2 I at 2.80 and 3.37 Å (174° apart)", "I4": "1 I at 2.93 Å", "I5": "2 I at 2.95 and 3.37 Å (84° apart)"}, "lowest_mixture_of_other_formulas": [{"formula": "C", "share_of_atoms": 0.342}, {"formula": "NH4I3", "space_group": "Pnma", "share_of_atoms": 0.267, "formation_energy_eV_per_atom": -0.387, "structure_is_from": "the Materials Project"}, {"formula": "NH4I", "space_group": "P4/nmm", "share_of_atoms": 0.2, "formation_energy_eV_per_atom": -0.499, "structure_is_from": "the Materials Project"}, {"formula": "CH4", "space_group": "I-43m", "share_of_atoms": 0.125, "formation_energy_eV_per_atom": -0.258, "structure_is_from": "the Materials Project"}, {"formula": "S", "share_of_atoms": 0.067}], "energy_above_that_mixture_meV_per_atom": 211}, "structure": {"cell": {"a": 9.375, "b": 9.564, "c": 11.356, "alpha": 95.75, "beta": 98.73, "gamma": 112.72}, "sites": [["C", "2i", 0.0092, 0.0366, 0.659], ["C", "2i", 0.0136, 0.6202, 0.8862], ["C", "2i", 0.0415, 0.9077, 0.6483], ["C", "2i", 0.0941, 0.5348, 0.8457], ["C", "2i", 0.137, 0.6832, 0.2134], ["C", "2i", 0.1481, 0.4524, 0.1249], ["C", "2i", 0.1862, 0.9181, 0.7111], ["C", "2i", 0.2256, 0.6082, 0.1752], ["C", "2i", 0.2555, 0.1822, 0.7901], ["C", "2i", 0.2944, 0.0557, 0.7821], ["C", "2i", 0.3624, 0.5, 0.7954], ["H", "2i", 0.0453, 0.199, 0.4069], ["H", "2i", 0.0786, 0.7406, 0.9263], ["H", "2i", 0.082, 0.2657, 0.7495], ["H", "2i", 0.101, 0.9622, 0.3853], ["H", "2i", 0.1928, 0.8043, 0.2535], ["H", "2i", 0.2124, 0.3879, 0.0935], ["H", "2i", 0.2155, 0.8189, 0.7035], ["H", "2i", 0.2881, 0.4425, 0.7064], ["H", "2i", 0.3518, 0.6697, 0.185], ["H", "2i", 0.408, 0.0664, 0.8304], ["H", "2i", 0.4807, 0.5707, 0.7833], ["N", "2i", 0.0202, 0.386, 0.7963], ["N", "2i", 0.115, 0.169, 0.7288], ["S", "2i", 0.2992, 0.6361, 0.8653], ["S", "2i", 0.3832, 0.3558, 0.8839], ["I", "1a", 0, 0, 0], ["I", "1f", 0.5, 0, 0.5], ["I", "2i", 0.1604, 0.5512, 0.4966], ["I", "2i", 0.324, 0.0723, 0.1232], ["I", "2i", 0.452, 0.2876, 0.5107]], "relaxed_in": "r²SCAN+rVV10", "before_relaxation": {"source": "a measured one from the Crystallography Open Database", "space_group": "P-1", "cell": {"a": 9.444, "b": 9.654, "c": 11.761, "alpha": 95.61, "beta": 100.68, "gamma": 111.93}, "sites": [["C", "2i", 0.0043, 0.0363, 0.6586], ["C", "2i", 0.0078, 0.6184, 0.8809], ["C", "2i", 0.04, 0.911, 0.6467], ["C", "2i", 0.0882, 0.5343, 0.844], ["C", "2i", 0.1472, 0.6828, 0.2105], ["C", "2i", 0.1502, 0.4504, 0.129], ["C", "2i", 0.1879, 0.9262, 0.708], ["C", "2i", 0.2315, 0.6031, 0.1753], ["C", "2i", 0.2444, 0.18, 0.787], ["C", "2i", 0.2892, 0.0573, 0.7789], ["C", "2i", 0.3525, 0.4929, 0.7969], ["H", "2i", 0.0313, 0.1806, 0.4006], ["H", "2i", 0.0617, 0.7214, 0.9124], ["H", "2i", 0.0828, 0.2469, 0.7359], ["H", "2i", 0.0928, 0.9703, 0.3827], ["H", "2i", 0.2002, 0.7856, 0.243], ["H", "2i", 0.2036, 0.3938, 0.1043], ["H", "2i", 0.2169, 0.8444, 0.6997], ["H", "2i", 0.2783, 0.4393, 0.7223], ["H", "2i", 0.3393, 0.6508, 0.1826], ["H", "2i", 0.3865, 0.0662, 0.8215], ["H", "2i", 0.4536, 0.5472, 0.7801], ["N", "2i", 0.0076, 0.3831, 0.8008], ["N", "2i", 0.1075, 0.1698, 0.7293], ["S", "2i", 0.2895, 0.6296, 0.8613], ["S", "2i", 0.3711, 0.3531, 0.885], ["I", "1a", 0, 0, 0], ["I", "1f", 0.5, 0, 0.5], ["I", "2i", 0.1575, 0.5534, 0.4958], ["I", "2i", 0.3245, 0.0746, 0.1221], ["I", "2i", 0.4508, 0.285, 0.5119]]}}, "measured": ["Measured at an unlisted temperature: a = 9.444 Å, b = 9.654 Å, c = 11.761 Å, α = 95.61°, β = 100.68° and γ = 111.93° (Dalton transactions, 2010; COD 7026634). The relaxed volume is 4.9% smaller. In the measured cell, the relaxed fractional coordinates put every atom but H within 0.14 Å of its measured place, and every H within 0.27 Å. A measured place of H is often rough, above all where it was found with X-rays, which hardly see H and put it too near the atom that it is bonded to. One C atom's nearest N in the measured crystal lies at 1.31 Å, and in the relaxed one those two lie 1.35 Å apart. Either the calculation or the measurement may be at fault, since published coordinates are often much less sure than the cell."], "notes_on_the_results": {"notes": ["DFT reaches this structure both by itself and after a learned potential has taken the relaxation's first steps. No distortion of lower symmetry was looked for, except any that an order of spins or orbitals brings, so the crystal may be unstable against one.", "The strongest bonds, judged by their lengths, form chains and separate C₁₁H₁₁N₂S₂ and I₃ groups, and the shortest contact between those is H–H at 2.70 Å. That joins two of one kind of part, and not parts of different kinds. Between atoms other than H it is C–C at 3.35 Å.", "No moments survive from a start with parallel spins.", "The band gap is indirect, from the zone-boundary point k = (0, 0, 0.5) to the zone-boundary point k = (−0.5, 0.5, 0.5). The least direct gap lies at the zone-boundary point k = (0, 0.5, 0). Here k is in the reciprocal axes of the conventional cell.", "Its band edges weren't searched for again with spin–orbit coupling, so its gap with that may be too wide."]}, "run_times": {"relaxation_and_ground_state": ["The learned potential PET-MAD, first guess at the structure, which DFT may not use (60 atoms): 52 s on 4 vCPUs (AMD EPYC).", "r²SCAN+rVV10 single point, 3 runs (60 atoms): from 9 s (8 k-points) to 37 s (12 k-points, spin-polarised) on 16 vCPUs, summing to 63 s.", "r²SCAN+rVV10 relaxation, 4 runs (60 atoms): from 47 s (8 k-points, 11 steps) to 1.7 min (12 k-points, 13 steps) on 16 vCPUs (Intel Xeon), summing to 4.6 min.", "r²SCAN+rVV10 single point with band energies, 2 runs (60 atoms, 12 k-points): 54 s (bands at 36 k-points) and 98 s (bands at 77 k-points) on 16 vCPUs (Intel Xeon).", "r²SCAN+rVV10+SOC single point with band energies (60 atoms, 8 k-points, bands at 11 k-points): 50 s on 16 vCPUs (Intel Xeon).", "Together these used 2.5 vCPU-hours."]}}